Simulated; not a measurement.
{"formula": "Zr4CO", "space_group": "Pnc2", "property": "electron–phonon coupling and superconductivity", "method": {"name": "Harmonic phonons and their coupling to the electrons by linear response in r²SCAN, without spin–orbit coupling, and then the isotropic Eliashberg equations, with an assumed μ* of 0.13, the conventional value (arXiv:cond-mat/9604124), which we take at the phonons' root mean square energy", "program": "dft", "known_error": "In our tests on 39 superconductors it gave 0.3 to 5.5 times the measured transition temperature, and typically 1.3 times, on 20 its λ was typically 1.5 times the value inferred from experiment, and a few metals that hardly superconduct, or don't, got transitions of up to 12 K."}, "notes": ["The mesh of phonons stands for a supercell 12 Å wide. The electrons' smearing of 0.4 eV, with which the phonons were calculated, can hide a weak charge-density wave. For the sums over the Fermi surface, the phonons and their coupling were interpolated onto a much denser mesh.", "With an eighth of the points on the mesh for the Fermi surface, λ comes out within 1%, and the transition within 0.1 K. The full mesh's density of states is within 3% of the converged one. The phonons' own mesh wasn't refined. At q = (0, 0, 0.5), q = (0, 0.5, 0.5), q = (0.5, 0, 0.5) and q = (0.5, 0.5, 0.5) in the reciprocal axes of the cell that is given, where a distortion would double the primitive cell, the phonons are merely interpolated, so an instability there could be missed.", "Our own script gets the gap at 0 K, which is Δ and not 2Δ, from the isotropic transition by Mitrović's fit, the coherence length from that gap, and the penetration depth from λ and the plasma energy, as means over directions for a crystal without defects."], "caution": "Some of these results are doubtful; see the notes after them.", "values": {"electron_phonon_coupling_lambda": 0.64, "lambda_by_the_element_that_moves": {"Zr": 0.53, "C": 0.07, "O": 0.05}, "three_lowest_branches_share_of_lambda_percent": 18, "most_strongly_coupled_share_of_the_zone_that_gives_half_of_lambda_percent": 41, "superconducting_temperature_K": 4.3, "superconducting_temperature_at_other_mu_star_K": {"0.10": 6.1, "0.16": 2.9}, "superconducting_temperature_anisotropic_K": 4.3, "superconducting_temperature_by_mcmillans_formula_K": 4.9, "superconducting_temperature_by_allen_and_dynes_formula_K": 5.0, "superconducting_gap_meV": 0.67, "gap_spread_percent": 23, "london_penetration_depth_nm": 110, "coherence_length_nm": 42, "sommerfeld_coefficient_with_phonon_enhancement_mJ_per_K2_per_mol_of_formula_units": 15, "states_of_both_spins_at_fermi_level_per_eV_per_atom": 0.62, "plasma_energy_eV": 2.2, "root_mean_square_fermi_speed_1e6_m_per_s": 0.22, "coupling_weighted_logarithmic_mean_phonon_energy_meV": 21, "coupling_weighted_root_mean_square_phonon_energy_meV": 28, "lambda_times_mean_square_phonon_energy_meV2": 510, "phonon_energy_below_which_half_of_lambda_lies_meV": 19, "highest_phonon_energy_meV": 74}, "structure": {"cell": {"a": 5.736, "b": 5.285, "c": 6.51}, "sites": [["Zr", "4c", 0.169, 0.2453, 0], ["Zr", "4c", 0.3326, 0.7394, 0.2467], ["C", "2a", 0, 0, 0.7512], ["O", "2b", 0.5, 0, 0.9992]], "relaxed_in": "r²SCAN", "starting_structure": "a calculated one from the Alexandria database"}, "ground_state": {"method": "r²SCAN", "program": "dft", "energy_above_hull_meV_per_atom": 70, "magnetic_order": "none"}, "notes_on_the_results": {"notes": ["The density of states is averaged over much less than 0.1 eV, and a mean over that range differs from it.", "The anisotropic transition temperature is from equations that let the gap vary over the Fermi surface, and follow the density of states away from the Fermi level. At a quarter of that temperature, the middle 90% of the states at the Fermi level have gaps of 0.56 to 0.71 meV, a spread of 23% of their mean."]}, "run_times": {"this_property": ["r²SCAN single point (12 atoms, 48 k-points): 12 s on 4 vCPUs (Intel Xeon).", "r²SCAN single point (12 atoms, 480 k-points): 13 s on 16 vCPUs (Intel Xeon).", "r²SCAN relaxation (12 atoms, 200 k-points, 3 steps): 13 s on 16 vCPUs (Intel Xeon).", "r²SCAN DFPT electron–phonon coupling with its ground state, Boltzmann resistivity and Eliashberg equations (12 atoms, 216 k-points, 8-point q-mesh, 4,096-point fine k- and q-mesh): 89 min on 60 vCPUs (Intel Xeon).", "Together these used 89 vCPU-hours."]}}